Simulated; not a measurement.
{"material": "amorphous Si₅₈N₄₂ at 2.467 g/cm³", "nominal_atomic_percent": {"N": 42.0, "Si": 58.0}, "how_its_cells_were_made": "Learned potentials (NEPs) cooled 6 melts of about 100 atoms (starting temperature 3300 to 3700 K) at 6 to 26 K/ps, at the stated density. Of several coolings of each, the amorphous one of lowest energy was annealed by the learned potential PET-MAD. The amorphous ones were 6 from NEP89. VASP, in r²SCAN+rVV10 without spin, then relaxed each glass's atoms at 0 K. Springs hindered gas molecules from forming while it was hot. The density is an input. So fast a quench leaves far more dangling bonds than a real film has, and the composition may really crystallise or unmix.", "cell": "Number 3 of 6. One cell's values scatter about the glass's.", "atoms_in_the_cell": {"N": 42, "Si": 58}, "structure": {"method": "A learned potential's quench, last relaxed in r²SCAN+rVV10 by our DFT code.", "cubic_cell_side_angstrom": 11.428, "positions_angstrom": {"N": [[2.21, 0.85, 7.86], [2.12, 2.32, 1.52], [7.27, 9.71, 9.45], [2.16, 10.81, 5.31], [11.29, 3.38, 8.02], [7.44, 9.64, 5.4], [0.34, 9.48, 3.68], [9.37, 5.03, 10.44], [11.11, 6.46, 0.64], [6.64, 2.12, 2.87], [0.98, 10.81, 10.06], [4.71, 0.65, 4.52], [0.18, 3.3, 3.44], [6.82, 7.9, 3.09], [5.03, 3.49, 4.72], [9.41, 2.14, 2.34], [3.95, 10.33, 6.91], [11.21, 3.58, 0.68], [0.73, 8.05, 9.94], [9.35, 2.21, 9.97], [7.74, 6.46, 0.82], [9.51, 10.71, 2.43], [11.25, 9.29, 0.81], [6.71, 10.75, 2.97], [7.52, 0.96, 5.2], [8.62, 2.59, 7.25], [9.48, 4.95, 2.31], [9.35, 7.89, 10.52], [10.83, 0.73, 8.07], [4.73, 9.26, 4.43], [7.79, 0.71, 0.62], [6.77, 4.93, 2.96], [11.36, 0.73, 0.91], [9.6, 7.84, 2.49], [4.89, 6.41, 4.49], [1.02, 2.16, 10.12], [3.26, 8.78, 9.23], [0.74, 5.11, 10.01], [7.71, 3.55, 0.59], [11.31, 0.8, 3.92], [7.78, 9.29, 0.81], [9.6, 10.72, 10.61]], "Si": [[10.42, 0.73, 2.39], [2.28, 7.32, 6.37], [10.35, 5.64, 5.62], [1.12, 3.65, 9.19], [10.43, 10.96, 6.8], [11.34, 7.07, 7.12], [5.52, 1.58, 8.65], [4.45, 5.46, 10.01], [7.97, 8.34, 6.48], [0.48, 10.85, 4.78], [10.84, 2.33, 4.74], [7.25, 11.32, 8.66], [9.98, 8.82, 7.48], [3.86, 2.17, 4.9], [1.01, 6.55, 9.08], [4.23, 2.99, 10.34], [10.42, 3.53, 2.2], [10.98, 7.94, 11.2], [1.85, 2.66, 3.09], [3.94, 10.64, 5.16], [8.42, 2.48, 5.45], [3.25, 4.01, 8.35], [0.83, 2.18, 0.43], [6.54, 6.39, 3.9], [10.96, 4.99, 11.19], [9.99, 2.22, 8.28], [6.61, 8.47, 8.4], [4.55, 4.99, 5.54], [3.23, 7.0, 8.68], [10.49, 6.36, 2.26], [8.05, 11.09, 6.22], [7.9, 10.74, 1.69], [7.21, 3.21, 8.21], [6.49, 6.32, 9.17], [11.19, 10.77, 11.33], [6.37, 0.74, 3.88], [8.5, 9.38, 10.63], [6.44, 5.14, 7.15], [0.61, 6.06, 3.98], [8.01, 6.15, 5.71], [2.22, 10.7, 7.1], [0.92, 0.81, 9.03], [6.45, 9.36, 3.98], [4.43, 9.17, 8.03], [7.87, 4.96, 1.63], [2.14, 5.08, 5.66], [7.96, 7.88, 1.78], [3.55, 1.93, 7.35], [7.81, 2.13, 1.58], [1.61, 9.41, 9.26], [6.61, 3.49, 3.95], [1.49, 8.17, 4.04], [8.37, 3.61, 10.35], [8.39, 6.44, 10.6], [8.6, 0.69, 10.43], [3.8, 7.78, 4.5], [10.53, 9.31, 2.42], [0.19, 3.79, 6.38]]}}, "density": {"method": "It's an input.", "g_per_cm3": 2.47}, "pressure": {"method": "The static pressure at that density, in r²SCAN+rVV10 by our DFT code.", "known_error": "It was within 1.5 GPa of VASP's in 19 films. It depends on the quench, and isn't a prediction of a deposited film's stress.", "gpa": -2.6}, "thermal_conductivity": {"method": "Calculated by the harmonic theory of Allen and Feldman, in r²SCAN+rVV10 without spin, by our plane-wave PAW DFT code. That relaxed the cell's atoms again at its volume, to 0.003 eV/Å, and found its force constants by perturbation theory, at 500 eV and the k-point (¼, ¼, ¼). They were interpolated to 4×4×4 wavevectors. The long-ranged forces of the Born charges are left out in this cell, where the filled and empty levels at that k-point, which may be a defect's, lie within 0.5 eV, and the levels there are smeared by 0.05 eV. A mode's diffusivity sums its couplings to the others by the heat flux, and we gave that sum's delta function a Gaussian's standard deviation of 1.5 meV, which is four spacings of the lower half of the modes. The modes have Bose–Einstein statistics, and the structure is frozen at every temperature. Anharmonicity, the long free paths of sound waves, any electrons' heat and a film's interfaces are left out.", "known_error": "It failed its check, and can read far too low. For 17 films of silicon nitride, silicon and carbon at room temperature, it gave a median 0.7 of the measured value, and 0.4 to 1.0 for eight in ten. It told them apart no better than one constant does. Hydrogenated silicon came out at a third of the measured value, and a bulk diamond-like carbon at under a tenth. Three carbon films read 0.8 to 1.5 at room temperature, and 0.4 to 0.9 at 100 K.", "cautions": ["Some of these results are doubtful; see the notes after them."], "at_300_k_w_per_m_k": 0.965, "along_x_y_and_z_at_300_k_w_per_m_k": [0.706, 1.4, 0.789], "by_temperature_w_per_m_k": {"100 K": 0.422, "150 K": 0.637, "200 K": 0.788, "250 K": 0.892, "300 K": 0.965, "400 K": 1.06, "500 K": 1.11, "600 K": 1.14}, "notes_on_the_results": {"cautions": ["In this cell, halving or doubling the Gaussian changes the value at 100 K by 14%."]}}, "notes_on_the_results": {"remarks": ["The cells that count have small voids, as 2% of their volume lies over 2.5 Å from any atom."]}, "run_times": ["r²SCAN+rVV10 relaxation, perturbation theory and Allen–Feldman sums in our DFT code (100 atoms): 615 s on 16 vCPUs (AMD EPYC)."]}